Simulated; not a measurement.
{"formula": "CaCN2", "space_group": "R-3m", "property": "point defect", "of": {"defect": "Li on Ca's site"}, "method": {"name": "DD-RSH-CAM supercell at one k-point, with the atoms held where r²SCAN left them after a search in PBEsol, and corrected for its size", "program": "VASP 6.6.1, with our DFT code for the band gap and the permittivities, and pydefect 0.10.1 for the correction", "known_error": "Four deep acceptors' levels were 0.4 to 1.2 eV deeper than measured."}, "notes": ["Charges from +1 to −1 were calculated, in a supercell of 64 atoms whose images lie 9.8 Å apart. There, at one mean-value k-point, away from Γ, VASP relaxed five defect structures with PBEsol, and then, with r²SCAN, the best at each charge that the defect held. A relaxation stops, often at its first step in the second functional, once it is predicted to gain under 4 meV more in the first or 8 meV in the second, and that gain is counted. One that runs out of steps may have up to 50 meV left. The size correction (after Kumagai and Oba) uses a static permittivity of 6.1 to 10.3 by axis.", "Only the nearest neighbours are listed, so longer bonds may be left out.", "The remaining notes are on the crystal's structure and ground state.", "The gap in r²SCAN is typically 20 to 30% too narrow, by our tests."], "structure": {"cell": {"a": 3.683, "c": 14.795}, "sites": [["Ca", "3a", 0, 0, 0], ["C", "3b", 0, 0, 0.5], ["N", "6c", 0, 0, 0.417]], "relaxed_in": "r²SCAN", "starting_structure": "a measured one from the Crystallography Open Database"}, "values": {"host_band_gap_eV": 6.25, "stable_charges": [0, -1], "further_charges_may_be_stable": true, "transition_levels": [{"charges": "0/-1", "above_valence_band_eV": 1.22, "below_conduction_band_eV": 5.02}]}, "ground_state": {"method": "r²SCAN", "program": "our DFT code", "energy_above_hull_meV_per_atom": 0, "magnetic_order": "none"}, "notes_on_the_results": {"notes": ["VASP then ran DD-RSH-CAM on two of the defect's structures and on the perfect cell, with the atoms held. Those are the states that were stable in r²SCAN or might become so, and the hybrid hasn't tested any other charge. The valence-band top is the perfect cell's highest level, moved by r²SCAN's step from its k-point to the true top, and the gap of 6.2 eV is DD-RSH-CAM's by our DFT code. DD-RSH-CAM's share of exact exchange falls from 100% at short range to 31% at long range, which is the inverse of the crystal's electronic permittivity, and is half way between at 0.4 Å.", "As the Fermi level rises through the gap, the defect's charge goes from 0 to −1. (0/−1) lies 1.22 eV above the valence-band top and 5.02 eV below the conduction-band bottom. No positive state was found to be stable in the gap (but no starting structure put a second hole into the first one's distortion).", "Counting from the valence-band top, the study from r²SCAN's energies, in HSE06's gap of 4.8 eV, has (0/−1) at 0.95 eV. That puts (0/−1) 3.87 eV below HSE06's conduction-band bottom. That study's energy at a charge of 0 isn't plain r²SCAN's, whose self-interaction tends to spread a carrier. The trapped hole's energy is taken from its orbital, as calculated in the same structure without that carrier.", "At a charge of −1, it has 6 N at 2.37 to 2.57 Å, where Ca had 6 N at 2.46 Å. At a charge of 0, with one unpaired electron and 74% of the atoms' spin on two N, it has 5 N at 2.11 to 2.56 Å, where Ca had 6 N at 2.46 Å (of which 1 N is now 2.99 Å away), and lies 0.3 Å off the site.", "With self-interaction taken out, the study in r²SCAN traps a hole 0.95 eV from the valence-band top, at a charge of 0. Methods can differ by half an eV or more on such a carrier, even on one structure."]}, "run_times": {"this_property": ["Our DFT code, r²SCAN DFPT permittivity and Born charges with their ground state (4 atoms, 196 k-points, further k-points of its own for the field's response): 7 s on 4 vCPUs (AMD EPYC).", "Our DFT code, RPA@r²SCAN dielectric matrix at one q-point with its ground state (4 atoms, 16 k-points, 520 empty bands, 150 eV screening cutoff): 4 s on 4 vCPUs (AMD EPYC).", "Our DFT code, DD-RSH-CAM single point (4 atoms, 108 k-points): 9 s on 16 vCPUs (AMD EPYC).", "Our DFT code, DD-RSH-CAM's screened stand-in single point with band energies (4 atoms, 108 k-points, bands at 3 k-points): 10 s on 16 vCPUs (AMD EPYC).", "Our DFT code, r²SCAN single point (4 atoms, 196 k-points): 3 s on 4 vCPUs (AMD EPYC).", "Our DFT code, HSE06 single point with band energies (4 atoms, 108 k-points, bands at 3 k-points): 8 s on 16 vCPUs (AMD EPYC).", "Our DFT code, r²SCAN single point with band energies (4 atoms, 320 k-points, bands at 4 k-points): 5 s on 4 vCPUs (AMD EPYC).", "Our DFT code, r²SCAN DFPT Γ-point phonons, permittivity and Born charges with their ground state (4 atoms, 196 k-points, further k-points of its own for the field's response): 13 s on 4 vCPUs (AMD EPYC).", "pydefect, finite-size charge corrections, 9 runs: 2 to 5 s each on 4 vCPUs, summing to 31 s.", "Its runs, timed or not, include those on the perfect crystal, and the semilocal search for the defect's structures."]}}